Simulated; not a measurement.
{"fragment": "H", "formula": "H", "covered_by": "CN*, 6 in the cell, or 6.4 a nm²", "face": "NiAl(110)", "about": "Part of a network of reactions for the thermal atomic layer deposition of NiAl on itself. The slab was cut from the crystal at rev-vdW-DF2's lattice (a = 2.881 Å), and is 6.2 Å thick, with its lowest 50% of atoms held and Al and Ni outermost. In rev-vdW-DF2 it had the lowest surface energy of 8 endings of 5 low-index faces that aren't polar, each in its smallest cell, at chemical potentials midway between those of the film's equilibria with its two neighbouring solids. In rev-vdW-DF2's tests of this slab with Cl, CO and an adatom, a finer k-mesh than the energies' moved an energy of adsorption by up to 0.02 eV (1.2%), a wider cell (where the site was the same) by 0.01 eV (1.1%), and more held layers by 0.04 eV (2.9%), where the percentages are of those energies' mean size.", "method": "Plane-wave PAW DFT in our DFT code. rev-vdW-DF2 made the structures and vibrations, from starts that learned potentials proposed, and r²SCAN+rVV10, optB88-vdW and RPBE are single points on those structures. optB88-vdW is close kin to rev-vdW-DF2, so their agreement shows little. RPBE has no dispersion, so it binds large fragments too weakly, to the slab and to each other. A star marks what is adsorbed. Energies are electronic, with no zero-point energy unless they say so. PET-MAD ran with D3 dispersion. The slab is Al32Ni32, with its lowest 32 atoms held, in a cell of 0.94 nm² by 22.5 Å, with a dipole correction. Its k-mesh is 2×2 shifted for structures and 3×3 for energies, which are extrapolated from a Gaussian smearing of 0.2 eV. Each energy had a search for lower electronic states. rev-vdW-DF2's also tested for a magnet, and the other methods have spin only where it found one. In a bond or a structure the slab's atoms are marked (s) and the layer's (l), and z is from the slab's highest atom under the layer alone. Atoms count as bonded within 1.22 times the sum of their covalent radii plus 0.1 Å, and hollows of different stacking aren't told apart. Wavenumbers are with the slab held still, so by the reduced mass the stretch of a bond to one of its atoms is too low, by up to about half where that atom is much the lighter. The layer is held still too, so the stretch of a heavy atom's bond to one of its light atoms can be several times too low. The layer's copies are spectators, and whatever the equation names is added to them. Every structure has that same count, which stay whole on the slab but are arranged anew, and its energy is taken against the layer alone, as its own search arranged it, which needn't be the lowest way. What is added can squeeze the spectators into the rest of a small cell, which can cost more than on a wide face at this coverage. Only a metal atom that is added, bare or in a complex, may bond to spectators, and not if one of its ligands is their like. Any other bond to one counts as another species, and so as another step. Whether such a layer would form, or last at a process's temperature, isn't tested here.", "the_layer_alone_in_rev-vdW-DF2": {"copies_by_their_bonds": {"C to 1 Al and 1 Ni; N to 1 Al": 3, "C to 1 Al and 2 Ni; N to 1 Al and 2 Ni": 2, "C to 1 Al and 2 Ni; N to 1 Al and 1 Ni": 1}}, "known_errors": ["Against 9 binding energies of H, O and small molecules on Ru, Rh and Ir, derived from measurements, the mean absolute error was 0.33 eV (29% of the mean size) in rev-vdW-DF2, 0.49 (43%) in r²SCAN+rVV10, 0.33 (29%) in optB88-vdW and 0.29 (25%) in RPBE. In rev-vdW-DF2, all of them were too strong. RPBE's error is mostly that of NH₃ and two alkanes, which it binds too weakly or not at all. In rev-vdW-DF2, 7 differences between them of over 0.2 eV (0.61 on average) were 25% off, and 100% had the right sign. So rev-vdW-DF2 missed our pass mark (0.2 eV and 25%, with differences under 50% off and 85% right in sign). Trends between faces are barely tested. No measured case had a halogen, a precursor or a large ligand, or was on Mo or a compound.", "That check is of clean faces. Among spectators only two values were checked, water's binding among O on Ru and CO's barrier to burning among O on Rh (with 0.44 of a layer, against the measured 0.5), and the mean absolute error was 0.18 eV (20% of the mean size) in rev-vdW-DF2, 0.33 (37%) in r²SCAN+rVV10, 0.18 (21%) in optB88-vdW and 0.27 (30%) in RPBE. These are too few for a pass.", "A lower arrangement may exist. A fragment that is no step's reactant has seldom had such a start.", "Of 161 random states and tops on covered faces, a search twice as long from another seed found one lower by over 0.1 eV for 29 (18%), by 1.12 eV at most, and only a higher one for 25. It found one for 1 of the 2 that had none.", "In 14 random cases with no spin in the narrower cells, VASP's r²SCAN+rVV10 gave the saddles' heights over their two ends within 0.008 eV of this program's on average (1.0% of their mean size), and 0.04 eV at worst."], "search": "The learned potential PET-MAD relaxed 72 starts, and then 32 changes to the lowest. Some were set aside, as it bonded to a spectator (12 starts). Another learned potential relaxed the lowest again. DFT relaxed 5 of the proposed structures.", "reaction": "0.5 H2(g) → H*", "its_energy_eV": {"covered": {"rev-vdW-DF2": -0.1, "r²SCAN+rVV10": -0.26, "optB88-vdW": -0.06, "RPBE": 0.15, "range": "0.41 eV, 288% of their mean size (0.20 eV without RPBE)", "signs": "differ, but only by RPBE's"}, "clean": {"rev-vdW-DF2": -0.31, "r²SCAN+rVV10": -0.45, "optB88-vdW": -0.25, "RPBE": -0.18}}, "rise_from_the_clean_face_eV": {"rev-vdW-DF2": 0.21, "r²SCAN+rVV10": 0.19, "optB88-vdW": 0.19, "RPBE": 0.33, "range": "0.14 eV, 61% of their mean size (0.02 eV without RPBE)", "signs": "agree"}, "in_rev-vdW-DF2": {"bonded": "H to 2 Ni", "bonded_on_the_clean_face": "H to 1 Al and 2 Ni", "bonds_to_the_slab_Å": {"H1–Ni(s)": [1.66, 1.66]}, "bader_charge_e": -0.33, "work_function_eV": {"the_layer_alone": 5.68, "with_it": 5.5}, "wavenumbers_cm-1": "268 1227 1245", "to_the_nearest_spectators_Å": ["H1–C(l) 2.85", "H1–C(l) 2.88", "H1–N(l) 2.90"], "structure_Å": "H1 0.00 0.00 0.69; Ni(s) 0.72 1.11 -0.31; Ni(s) -0.77 -1.08 -0.31; C(l) -1.04 -2.62 1.12; C(l) 1.01 2.66 1.12; N(l) 2.01 -1.63 1.99"}, "run_times": ["a search for a fragment's layers with the learned potential PET-MAD (96 atoms): 3,418 s on 16 vCPUs (AMD EPYC).", "anneals by molecular dynamics, and relaxations with a learned potential, and not DFT (76 atoms): 113 s on one shared H100.", "relaxations with a learned potential, and not DFT, 2 runs (76 to 77 atoms): 1 to 2 s each on one shared H100.", "rev-vdW-DF2 relaxation of a slab in our DFT code, 9 runs (76 to 77 atoms): 31 to 171 s each on 16 vCPUs (AMD EPYC, Intel Xeon).", "rev-vdW-DF2 single point on a slab in our DFT code, with a search for lower electronic states, 4 runs (76 to 77 atoms): 15 to 238 s each on 16 vCPUs (AMD EPYC, Intel Xeon).", "a search for a fragment's poses with the learned potential PET-MAD (65 atoms): 31 s on 16 vCPUs (AMD EPYC).", "a search for a fragment's poses among spectators with the learned potential PET-MAD (77 atoms): 187 s on 16 vCPUs (AMD EPYC).", "r²SCAN+rVV10 single point on a slab in our DFT code, with a search for lower electronic states, 2 runs (76 to 77 atoms): 74 to 80 s each on 16 vCPUs (AMD EPYC).", "optB88-vdW single point on a slab in our DFT code, with a search for lower electronic states, 2 runs (76 to 77 atoms): 29 to 74 s each on 16 vCPUs (AMD EPYC, Intel Xeon).", "RPBE single point on a slab in our DFT code, with a search for lower electronic states, 2 runs (76 to 77 atoms): 25 to 38 s each on 16 vCPUs (AMD EPYC).", "rev-vdW-DF2 force constants of an adsorbate by finite differences in our DFT code (77 atoms): 167 s on 16 vCPUs (Intel Xeon)."]}